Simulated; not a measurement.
{"formula": "Sr2AgSb", "space_group": "Fm-3m", "property": "refractive index and optical absorption", "method": {"name": "r²SCAN with spin–orbit coupling, by independent particles, with the shift that would give HSE06's gap without the coupling, and without excitons, local fields or phonons", "program": "dft", "known_error": "In our tests it missed 15 measured gaps of compounds of Tl, Pb or Bi by 0.4 eV on average, mostly too low, and eight refractive indices were 4% too high."}, "notes": ["Each transition is smeared by 0.1 eV, which limits how well an onset is placed.", "The onsets share the error of HSE06's gap. In our tests on 80 compounds of Cu or Ag, HSE06 missed the measured gap by 0.35 eV on average, and was usually too narrow."], "caution": "Some of these results are doubtful; see the notes after them.", "structure": {"cell": {"a": 7.884}, "sites": [["Sr", "8c", 0.25, 0.25, 0.25], ["Ag", "4a", 0, 0, 0], ["Sb", "4b", 0.5, 0.5, 0.5]], "relaxed_in": "r²SCAN+rVV10", "starting_structure": "a calculated one from the Alexandria database"}, "values": {"refractive_index_at_long_wavelengths": 6.0, "electronic_permittivity": 36.0, "refractive_index_at_589_nm": 2.88, "abbe_number": null, "onset_of_direct_absorption_at_1_per_μm_eV": 0.35, "onset_above_band_gap_eV": 0.08, "onset_of_direct_absorption_at_10_per_μm_eV": 0.59, "direct_absorption_at_589_nm_per_μm": 27, "efficiency_of_an_ideal_solar_cell_0.5_μm_thick_by_direct_absorption_percent": 3.8}, "ground_state": {"method": "r²SCAN+rVV10", "program": "dft", "energy_above_hull_meV_per_atom": 85, "magnetic_order": "none"}, "notes_on_the_results": {"notes": ["Every transition is moved down by 0.11 eV, which without the coupling would make the least direct gap 0.39 eV, as in HSE06. The coupling narrows r²SCAN's least direct gap by 0.06 eV, to 0.44 eV, which the shift makes 0.33 eV. It narrows r²SCAN's band gap by 0.01 eV, and the same change turns the 0.28 eV in HSE06 into 0.27 eV.", "The absorption at 589 nm is rough: near that height above the edge, a sum on this k-mesh without the coupling is up to 30% off the converged absorption. The absorption that is given below without the coupling is the converged one.", "Up to 7 eV, the mean ε₂, smoothed by 0.1 eV, has peaks of 55 at 0.8 eV, 14 at 2.8 eV and 5.4 at 5.9 eV.", "Light of 589 nm lies above the direct gap, so the index there is the real part of a complex one, which we haven't tested and which can change fast with the wavelength. The index rises by 0.7078 from 656 to 486 nm, for an Abbe number of 2.7, which doesn't count, since the crystal absorbs at or near those wavelengths.", "Sunlight (AM1.5G) offers 69.0 mA/cm² above the band gap of 0.27 eV, of which a film 500 nm thick on a mirror, with no reflection at its front, absorbs 67.8 by direct transitions. With only the radiative loss of a perfect absorber with that gap, a film's efficiency would be 3.8%.", "Without the coupling, by the same functional and shift, absorption would reach 1 per μm at 0.39 eV, which is 0.11 eV above its band gap of 0.28 eV; at 589 nm the absorption would be 27 per μm and the index 2.77; a film's efficiency would be 4.1%.", "The remaining notes are on the crystal's structure and ground state.", "In r²SCAN+rVV10, a gap as narrow as this crystal's is often half the real one, or less."]}, "run_times": {"this_property": ["r²SCAN single point, 2 runs (4 atoms): 3 s (4×4×4 k-mesh) and 4 s (7×7×7 k-mesh) on 4 vCPUs (AMD EPYC).", "r²SCAN single point with band energies, 5 runs (4 atoms, 6×6×6 k-mesh): from 4 s (bands at 47 k-points) to 5 s (bands at 38 k-points) on 4 vCPUs (AMD EPYC), summing to 22 s.", "HSE06 single point with band energies, 3 runs (4 atoms, 5×5×5 k-mesh): from 7 s (bands at 4 k-points) to 14 s (bands at 3 k-points) on 16 vCPUs, summing to 34 s.", "r²SCAN+SOC single point with band energies (4 atoms, 5×5×5 k-mesh, with a search for the band edges over many further k-points): 6 s on 16 vCPUs (Intel Xeon).", "r²SCAN+SOC ground state and band symmetries (4 atoms, 6×6×6 k-mesh): 7 s on 16 vCPUs (AMD EPYC).", "r²SCAN+SOC single point with independent-particle optics (4 atoms, 6×6×6 k-mesh, 30×30×30 k-mesh for the optics, 120 bands): 80 s on 16 vCPUs (AMD EPYC).", "r²SCAN single point with independent-particle optics (4 atoms, 6×6×6 k-mesh, 30×30×30 k-mesh for the optics, 60 bands): 19 s on 16 vCPUs (Intel Xeon).", "r²SCAN single point with independent-particle optics (4 atoms, 7×7×7 k-mesh, 60 bands, k·p interpolation between the k-points): 17 s on 4 vCPUs (AMD EPYC).", "Together these used 42 vCPU-minutes."]}}